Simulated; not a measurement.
{"material": "amorphous Sb₅₉Se₄₁", "family": "selector and phase-change alloys", "design": {"base": "Sb", "second": "Se", "second_percent": 41, "third": null, "third_percent": 0, "fourth": null, "fourth_percent": 0}, "nominal_atomic_percent": {"Sb": 59.0, "Se": 41.0}, "method": "One cell of this glass, which learned potentials quenched from the melt and DFT then relaxed. One cell's values scatter about the glass's. The melts were cooled under a load, which was chosen to bring six trial glasses near their measured densities. So fast a quench leaves more disorder than a real glass has, and the composition may really crystallise or unmix. VASP then calculated the cells in r²SCAN+rVV10 at one k-point, without spin. A cell counts as relaxed if no force is over 0.15 eV/Å. A learned potential proposes how the ions follow a strain or a field, and directions in which it slides are pinned. That can leave one cell's modulus a fifth too high. The moduli are Voigt's averages, an upper bound. Neighbours are counted within 0.4 Å of the sum of their covalent radii but not across four-membered rings, and their means are over the atoms. The mean bond length averages each kind of bond's median. The formation energy is from the elements' crystals and molecules, whose runs had their own cutoff and k-meshes, with no correction. The electrons' responses are plain r²SCAN's. The spectrum is of independent electrons on a finer mesh, with the empty bands raised by HSE06's shift. Tauc's line is fitted where α is 100,000 to 400,000 per cm. The index is at 1550 nm, from that spectrum alone. The index leaves out the defects' absorption, below the Tauc gap or under 0.25 eV in r²SCAN. A nearly gapless cell's index can be a fifth from the others'.", "check_against_measurements": {"summary": "Against measurements on chalcogenide films and glasses, this method's mean error, and its root-mean-square error in a change, were: density 3% low and 4% (32 cases, and 1 with no value); Young's modulus 14% low and 20% (32 cases); index 7% high and 11% (18 cases); dielectric constant κ 4% high and 24% (8 cases, and 2 with no value); Tauc gap 22% low and 29% (27 cases). Over amorphous materials of all sorts, they were 1% high and 2% for 50 bond lengths, and 1% high and 13% for 53 coordination numbers. Between like materials the Tauc gap did no better than predicting no change. There were too few cases to judge dielectric constant κ. No formation energy or thermal conductivity was compared.", "properties": {"density": {"bar": "met", "least_change_taken_as_resolved": "10%"}, "Young's modulus": {"bar": "missed, with an error in a change of 20%, against a bar of 13% and 44% for predicting no change", "least_change_taken_as_resolved": "22%"}, "refractive index": {"bar": "missed, with an error in a change of 11%, against a bar of 3.5% and 22% for predicting no change", "least_change_taken_as_resolved": "13%"}, "mean bond length": {"bar": "missed, with an error in a change of 2.7% among films, against a bar of 2% and 22% for predicting no change", "least_change_taken_as_resolved": "4%"}, "mean coordination number": {"bar": "missed, with an error in a change of 13% (15% among films), against a bar of 10% and 69% for predicting no change", "least_change_taken_as_resolved": "17%"}}, "failed": {"Tauc gap, between like materials": "an error in a change of 29%, against a bar of 9% and 24% for predicting no change"}}, "atoms_in_the_cell": {"Sb": 60, "Se": 42}, "density_g_per_cm3": 5.446, "youngs_modulus_gpa": 21.468, "mean_coordination": 2.667, "mean_bond_length_angstrom": 2.736, "formation_energy_ev_per_atom": -0.054, "bulk_modulus_gpa": 16.567, "shear_modulus_gpa": 8.36, "failures": [], "structure_from_the_learned_potential": {"cubic_cell_side_angstrom": 14.515, "positions_angstrom": {"Sb": [[1.652, 9.41, 2.052], [13.245, 8.826, 8.198], [12.425, 14.353, 0.719], [7.827, 9.525, 9.591], [8.427, 3.346, 2.478], [7.12, 7.693, 13.075], [8.773, 4.008, 10.707], [12.591, 3.74, 13.676], [9.261, 13.739, 2.582], [6.146, 4.927, 5.274], [5.946, 10.808, 12.38], [9.455, 2.994, 8.093], [0.901, 1.823, 1.542], [3.599, 5.798, 12.802], [0.247, 3.495, 7.476], [7.411, 8.833, 6.806], [13.325, 14.209, 4.694], [0.38, 6.902, 2.684], [6.629, 13.2, 13.891], [6.002, 10.899, 3.282], [4.152, 11.525, 6.773], [2.179, 5.522, 6.616], [2.812, 5.451, 2.413], [11.218, 6.215, 1.602], [6.327, 4.917, 13.61], [10.079, 11.543, 6.043], [10.545, 0.263, 11.246], [12.456, 12.312, 11.713], [12.693, 6.231, 5.505], [1.54, 8.031, 12.421], [4.628, 1.597, 1.376], [12.637, 11.627, 7.404], [0.83, 10.602, 9.082], [9.543, 14.386, 5.901], [8.403, 13.39, 10.001], [3.912, 13.631, 0.172], [9.63, 6.62, 12.163], [9.751, 8.398, 4.207], [11.838, 8.549, 11.729], [1.403, 0.848, 11.541], [4.634, 8.623, 7.131], [8.645, 1.916, 12.672], [7.692, 0.714, 7.944], [5.583, 5.753, 8.817], [14.484, 6.432, 14.39], [3.898, 8.04, 0.777], [2.089, 2.974, 3.923], [3.888, 11.994, 10.744], [8.005, 5.999, 7.251], [11.156, 10.018, 0.948], [6.132, 0.632, 11.823], [6.238, 7.958, 2.507], [6.271, 12.931, 5.33], [11.882, 2.123, 9.422], [3.069, 3.923, 10.645], [12.847, 3.27, 2.122], [4.203, 7.397, 4.516], [1.878, 13.658, 8.362], [2.577, 13.313, 4.497], [2.563, 6.465, 9.313]], "Se": [[4.365, 2.054, 13.234], [8.14, 11.32, 1.931], [11.591, 4.195, 11.033], [4.343, 3.841, 6.865], [2.101, 4.437, 14.483], [6.172, 5.188, 1.699], [11.416, 12.513, 3.485], [14.491, 10.478, 11.496], [12.725, 5.088, 7.842], [3.848, 11.945, 2.2], [6.067, 3.737, 10.324], [10.081, 4.428, 14.491], [9.785, 5.733, 3.744], [9.718, 7.709, 9.73], [13.65, 12.42, 14.026], [12.902, 1.208, 13.054], [3.818, 10.152, 13.715], [4.703, 0.333, 4.474], [3.164, 1.112, 9.571], [2.719, 9.555, 4.411], [10.454, 10.628, 12.411], [1.291, 0.551, 6.189], [10.019, 13.641, 0.07], [14.274, 14.241, 9.82], [10.805, 1.882, 3.039], [7.198, 1.278, 1.244], [9.714, 11.426, 8.806], [0.098, 7.919, 6.172], [13.116, 8.858, 14.157], [3.106, 9.609, 9.913], [5.608, 12.271, 8.825], [7.392, 2.691, 4.808], [14.204, 11.792, 5.325], [12.097, 8.914, 3.214], [0.577, 3.303, 11.317], [0.957, 13.864, 2.44], [11.911, 0.387, 6.858], [10.815, 7.838, 6.521], [14.179, 3.42, 4.873], [5.864, 7.686, 10.763], [0.23, 6.654, 10.642], [9.462, 8.022, 0.759]]}}, "structure_relaxed_by_dft": {"cubic_cell_side_angstrom": 14.796, "positions_angstrom": {"Sb": [[1.747, 9.472, 1.876], [13.407, 9.205, 8.494], [12.863, 14.605, 0.689], [7.954, 9.398, 9.833], [8.333, 3.528, 2.362], [7.491, 7.769, 13.27], [8.672, 3.988, 10.568], [12.786, 3.563, 13.831], [9.717, 14.319, 2.651], [6.083, 5.184, 5.218], [5.996, 10.916, 12.506], [9.753, 2.893, 8.137], [0.966, 1.983, 1.618], [3.928, 6.102, 13.107], [0.211, 3.791, 7.492], [7.469, 8.835, 7.009], [13.464, 14.44, 4.645], [0.521, 6.931, 2.499], [6.933, 13.263, 13.997], [6.31, 11.328, 3.272], [4.078, 11.615, 6.944], [2.017, 6.002, 6.912], [3.036, 5.564, 2.531], [11.358, 6.31, 1.566], [6.671, 4.981, 13.756], [10.243, 11.687, 6.27], [10.595, 0.093, 11.407], [12.87, 12.456, 12.375], [12.869, 6.552, 5.642], [1.256, 7.857, 12.763], [4.866, 1.523, 1.204], [12.794, 11.978, 7.57], [0.702, 11.038, 9.39], [9.833, 14.532, 5.958], [8.499, 13.65, 9.998], [4.259, 13.716, 0.14], [9.936, 6.644, 12.206], [9.872, 8.437, 4.16], [12.088, 8.597, 12.196], [1.517, 0.913, 11.76], [4.663, 8.814, 7.37], [8.712, 1.938, 12.586], [7.933, 0.69, 7.87], [5.487, 5.536, 8.88], [0.281, 5.904, 14.58], [4.215, 8.3, 0.766], [2.161, 3.103, 3.979], [3.944, 12.264, 10.939], [7.91, 6.0, 7.372], [11.356, 10.144, 0.978], [6.244, 0.436, 11.995], [6.236, 8.495, 2.865], [6.276, 13.027, 5.651], [11.991, 1.96, 9.675], [3.127, 4.156, 11.058], [13.042, 3.197, 2.011], [4.077, 7.853, 4.7], [1.961, 14.145, 8.507], [2.528, 13.691, 4.724], [2.422, 6.656, 9.744]], "Se": [[4.634, 2.038, 13.41], [8.478, 11.707, 2.051], [11.608, 4.013, 11.257], [4.213, 4.13, 6.814], [2.684, 4.468, 0.077], [6.359, 5.116, 1.547], [11.685, 12.79, 3.554], [0.033, 10.831, 11.888], [12.846, 5.17, 7.859], [4.095, 12.175, 2.244], [6.2, 3.275, 9.862], [10.291, 4.546, 14.739], [10.0, 5.801, 3.797], [10.018, 7.803, 9.828], [13.872, 12.317, 14.784], [13.328, 0.98, 13.178], [3.916, 10.336, 13.954], [4.84, 0.177, 4.742], [3.219, 1.256, 9.753], [2.497, 9.875, 4.341], [10.774, 10.786, 12.669], [1.367, 0.7, 6.29], [10.406, 14.106, 0.104], [14.674, 14.631, 9.983], [11.244, 1.855, 3.274], [7.426, 1.309, 1.173], [9.761, 11.557, 8.937], [0.002, 8.216, 6.511], [13.218, 8.639, 14.617], [2.954, 9.951, 10.192], [5.598, 12.401, 8.917], [7.142, 2.917, 4.674], [14.439, 12.096, 5.557], [12.229, 9.148, 3.338], [0.751, 3.42, 11.836], [1.308, 14.3, 2.457], [12.17, 0.505, 6.787], [10.92, 8.011, 6.557], [14.57, 3.633, 4.886], [6.166, 7.511, 10.97], [14.789, 6.801, 10.717], [9.544, 8.203, 1.008]]}}, "run_times": ["melt and quench on a learned NEP in LAMMPS, and an anneal on PET-MAD-S 1.6, 6 runs (98 to 102 atoms): 809 to 1,423 s each on 4 vCPUs (AMD EPYC, Intel Xeon).", "r²SCAN+rVV10 relaxation in VASP, 6 runs (98 to 102 atoms): 457 to 1,535 s each on 16 vCPUs (AMD EPYC, Intel Xeon).", "r²SCAN response to a field in VASP, 3 runs (98 to 102 atoms): 2,495 to 3,554 s each on 16 vCPUs (AMD EPYC, Intel Xeon).", "r²SCAN+rVV10 force constants in VASP, 3 runs (98 to 102 atoms): 390 to 673 s each on 16 vCPUs (AMD EPYC, Intel Xeon).", "r²SCAN+rVV10 elastic constants in VASP, 6 runs (98 to 102 atoms): 691 to 1,235 s each on 16 vCPUs (AMD EPYC, Intel Xeon).", "HSE06 levels in VASP, 4 runs (98 to 102 atoms): 150 to 266 s each on 16 vCPUs (AMD EPYC, Intel Xeon).", "r²SCAN optical spectrum in VASP, 4 runs (98 to 102 atoms): 394 to 894 s each on 16 vCPUs (AMD EPYC, Intel Xeon).", "r²SCAN response to a field in VASP, with no result: 76 s on 16 vCPUs (Intel Xeon)."]}